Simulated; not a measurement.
{"property": "migration barrier of a dopant or an impurity", "host": "TaN", "host_structure": "WC-type", "guest": "Pt", "defect": "Pt on a site of Ta, paired with a vacancy of Ta", "definition": "The highest point of the lowest path that was found on which the guest can travel without end in at least one direction, counted from the defect's lowest form (a form is a relaxed local minimum). As for diffusion in equilibrium, the path needn't pass through that form, though a guest that starts there has to get out of it first. Only paths on which the vacancy stays within 4.2 Å of the guest's site count, so the path has any way that the vacancy needs round the guest as well as their exchange. At most one host atom may be on a site of another element, and it has to stay near the guest. It leaves out the energy to form the vacancy.", "method": "Plane-wave PAW DFT in our DFT code, on the host's r²SCAN lattice, with the supercell fixed and all atoms free. Forms were relaxed from many starts and joined by climbing-image elastic bands, in r²SCAN at 420 eV, in 96 sites with 2×2×2 k-points. In all it took 19 relaxations and 25 bands in r²SCAN. r²SCAN's barrier is from single points on the deciding structures, at 520 eV with 5×5×4 k-points. It has no spin polarisation. There is no zero-point, thermal, spin–orbit or added dispersion term.", "known_errors": "r²SCAN missed 10 measured activation energies of solutes in Cu and Al by 0.23 eV on average (at worst 0.56 too low). No other host was checked. The search can miss a lower form or path. A second one, with other random starts and twice the effort, moved 3 of 97 barriers by over 0.1 eV. VASP, on the same structures, came within 0.02 eV of 18 r²SCAN barriers of closed-shell defects in hosts with a gap, on average, and 0.11 at worst.", "migration_barrier_eV": {"r2SCAN": 3.47}, "r2SCAN_barrier_is_for_travel": "within the (0 0 1) plane", "highest_hop_in_which_the_guest_moves": {"top_over_the_lowest_form_eV": {"r2SCAN": 2.92}, "top_over_its_own_lower_end_in_r2SCAN_as_relaxed_eV": 2.22}, "directions": {"about": "These are r²SCAN's as relaxed, and those by extent count from form A. Directions and planes are in the conventional cell, and stand for their equivalents, which together may span more dimensions than one path does. All but the lowest had a lighter search, and so are upper bounds.", "r2SCAN_barriers_by_extent_of_travel_eV": {"within the (0 0 1) plane": 3.44, "in all three dimensions": 4.24}}, "path": {"about": "Structures and energies here are r²SCAN's as relaxed, before the final single points, and energies count from form A. A letter stands for all of a form's copies by symmetry, and a hop may be taken either way. Up to five of the lowest forms are listed, with those on the path. Other atoms than those named may lie well off their sites.", "forms": {"A": {"r2SCAN_energy_eV": 0.0, "is": "Pt between the sites, which leaves two sites empty, 2.9 Å apart. Nearest to the guest are 3 N at 2.01 Å."}, "B": {"r2SCAN_energy_eV": 0.61, "is": "Pt on a site of Ta, with a site of Ta empty 2.9 Å from its own. Nearest to the guest are 3 N at 2.20 to 2.30 Å, 3 N at 2.55 to 2.59 Å and 1 Ta at 2.63 Å."}, "C": {"r2SCAN_energy_eV": 1.02, "is": "Pt on a site of Ta, with a site of Ta empty 4.1 Å from its own. Nearest to the guest are 3 N at 2.16 to 2.25 Å, 3 N at 2.58 to 2.61 Å and 1 Ta at 2.61 Å."}, "D": {"r2SCAN_energy_eV": 3.0, "is": "Pt 0.5 Å from a site of Ta, with a site of Ta empty 2.9 Å from its own. Nearest to the guest are 1 N at 2.06 Å, 3 N at 2.29 to 2.35 Å and 1 Ta at 2.47 Å."}, "E": {"r2SCAN_energy_eV": 4.45, "is": "Pt 0.9 Å from a site of N, with a site of Ta empty 2.2 Å from its own, and a host atom on another element's site. Nearest to the guest are 1 N at 2.29 Å, 2 N at 2.50 to 2.61 Å and 4 Ta at 2.67 to 2.74 Å."}}, "hops": [{"hop": 1, "between": ["B", "D"], "largest_moves": "Ta by 1.5 Å and Pt by 0.4 Å", "r2SCAN_energies_along_it_eV": [0.61, 1.37, 2.6, 3.07, 3.0]}, {"hop": 2, "between": ["B", "B"], "largest_moves": "Ta by 2.6 Å", "r2SCAN_energies_along_it_eV": [0.61, 1.19, 2.71, 3.37, 3.44, 3.01, 1.55, 0.65], "is_the_highest": true}, {"hop": 3, "between": ["B", "B"], "largest_moves": "Pt by 3.0 Å", "r2SCAN_energies_along_it_eV": [0.61, 0.73, 1.12, 2.15, 2.82, 2.17, 1.14, 0.75, 0.6]}], "a_sequence_of_hops_that_repeats": [1, 1, 2, 3], "at_the_highest_saddle": "Nearest to the guest are 3 N at 2.22 to 2.26 Å, 3 N at 2.57 to 2.61 Å and 1 Ta at 2.64 Å.", "r2SCAN_top_of_the_lowest_path_found_that_passes_through_A_as_relaxed_eV": 4.24}, "r2SCAN_as_relaxed_by_sites_in_the_supercell_eV": {"96": 3.44}, "structures": {"about": "The cells are the host's r²SCAN ones. The atoms are those within 4.5 Å of the guest, in Å from it, as r²SCAN relaxed them. The saddle needn't lie beside the lowest form.", "space_group": "P-6m2 (187)", "conventional_cell_ang": [[2.936, 0.0, 0.0], [-1.468, 2.543, 0.0], [0.0, 0.0, 2.885]], "supercell_ang": [[0.0, -10.171, 0.0], [-8.808, 5.085, 0.0], [0.0, 0.0, -11.538]], "lowest_form": ["Pt 0.00 0.00 0.00", "N -1.74 -1.00 -0.01", "N 1.74 -1.00 -0.01", "N 0.00 2.01 -0.01", "Ta -1.49 -2.51 1.45", "Ta -2.92 -0.04 1.45", "Ta 1.50 -2.51 1.45", "Ta -1.42 2.56 1.45", "Ta -1.49 -2.51 -1.47", "Ta 2.93 -0.04 1.45", "Ta -2.92 -0.04 -1.47", "Ta 1.43 2.56 1.45", "Ta 1.50 -2.51 -1.47", "Ta -1.42 2.56 -1.47", "Ta 2.93 -0.04 -1.47", "Ta 1.43 2.56 -1.47", "N 0.00 -3.35 -0.01", "N -2.90 1.68 -0.01", "N 2.91 1.68 -0.01", "N -1.55 -0.90 2.94", "N 1.56 -0.89 2.94", "N 0.00 1.80 2.94", "N -1.55 -0.90 -2.95", "N 1.56 -0.89 -2.95", "N 0.01 1.80 -2.95", "Ta 0.00 0.00 4.23", "Ta 0.00 0.00 -4.25", "N 0.00 -3.36 2.86", "N -2.91 1.68 2.86", "N 2.92 1.68 2.86", "N 0.00 -3.36 -2.88", "N -2.91 1.68 -2.88", "N 2.92 1.68 -2.87"], "highest_saddle": ["Pt 0.00 0.00 0.00", "N 1.52 -0.88 1.36", "N 0.07 1.85 1.28", "N -1.57 -1.00 1.28", "N 0.07 1.83 -1.80", "N -1.55 -0.98 -1.80", "N 1.52 -0.88 -1.93", "Ta 0.03 -0.03 2.64", "Ta 2.47 -1.31 -0.30", "Ta -1.33 2.50 -0.26", "Ta -2.83 -0.11 -0.26", "Ta 1.52 2.50 -0.26", "Ta -1.41 -2.58 -0.26", "Ta 0.02 -0.02 -3.08", "N -2.80 1.61 1.21", "N 2.95 1.76 1.24", "N -2.81 1.61 -1.71", "N -0.05 -3.45 1.24", "N 2.95 1.76 -1.75", "N -0.05 -3.45 -1.75", "Ta -1.42 2.52 2.65", "Ta -2.90 -0.05 2.65", "Ta 1.50 -2.59 2.57", "Ta 2.99 -0.01 2.58", "Ta 1.52 2.55 2.64", "Ta -1.45 -2.60 2.64", "Ta -1.42 2.53 -3.15", "Ta -2.90 -0.05 -3.15", "Ta 1.50 -2.59 -3.09", "Ta 2.98 -0.01 -3.10", "Ta 1.51 2.55 -3.15", "Ta -1.46 -2.60 -3.15", "N 0.04 1.66 4.08", "N -1.43 -0.88 4.08", "N 1.50 -0.88 4.06"]}, "warnings_in_any_run_including_those_set_aside": {"cutoff_below_recommended": "The cutoff of 420 eV is below the recommended 500 eV.", "neb_electronic_states": "The barrier may be based on energies from two different electronic states.", "neb_end_point": "The last end point has a residual force of 0.0954 eV/Å, so the barrier from this end point is underestimated."}, "run_times": ["a stretch of the search, which is many r²SCAN relaxations and elastic bands, in our DFT code, 3 runs (95 atoms): 657 to 6,763 s each on 16 vCPUs (AMD EPYC).", "r²SCAN single point, at the higher cutoff and on the finer mesh, in our DFT code, 3 runs (95 atoms): 319 to 350 s each on 16 vCPUs (AMD EPYC)."]}